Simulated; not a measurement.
{"formula": "Rh2VSn", "space_group": "I4/mmm", "property": "relaxed structure and ground state", "method": {"name": "PBE0", "program": "dft", "in_general": "The crystal is relaxed with density functional theory in a plane-wave PAW code, using PBE0, a hybrid functional with a quarter of exact exchange, with spin. DFT starts from a learned potential's guess (PET-MAD or PET-OMat) where that lies near the starting structure, and from the starting structure too where the guess goes far. A few collinear magnetic orders are tried wherever a moment survives, and the relaxation keeps the starting symmetry unless such an order lowers it. All this is at 0 K, for perfectly ordered crystals, without zero-point energy, spin–orbit coupling, a Hubbard U or long-range dispersion forces. Here r²SCAN relaxes each crystal first and searches its magnetic orders. PBE0 then relaxes it again on a coarser k-mesh, and its energy is corrected to the usual mesh by the change that r²SCAN shows between the two. In HSE06, where we tested it, that leaves an error of about 2 meV per atom in an insulator, and up to 20 in a metal. Where both functionals give a crystal no moments and a gap of over 0.15 eV, and r²SCAN shows that the coarser mesh displaces its structure, that is corrected in the same way.", "caveats": ["In a magnetic alloy or element, PBE0 has several states of the d orbitals, and one of lower symmetry may lie below this one. In our tests in HSE06 one did in four of eight such metals, by 0.04 to 0.21 eV per atom. Opposed spins can themselves lower the symmetry and reach such a state, so the difference between the two orders may be off by as much."]}, "notes": ["In a magnetic alloy or element, PBE0 has several states of the d orbitals, and one of lower symmetry may lie below this one. In our tests in HSE06 one did in four of eight such metals, by 0.04 to 0.21 eV per atom. Opposed spins can themselves lower the symmetry and reach such a state, so the difference between the two orders may be off by as much.", "PBE0 began from r²SCAN's result, and ran on a coarser k-mesh. Its energy is corrected to the usual mesh by the change that r²SCAN shows between the two, which in a metal leaves it uncertain by 5 to 20 meV per atom."], "structure": {"cell": {"a": 4.192, "c": 6.933}, "sites": [["Rh", "4d", 0, 0.5, 0.25], ["V", "2a", 0, 0, 0], ["Sn", "2b", 0, 0, 0.5]], "relaxed_in": "PBE0", "starting_structure": "a measured one from the Crystallography Open Database", "before_relaxation": {"space_group": "I4/mmm", "cell": {"a": 4.062, "c": 7.291}, "sites": [["Rh", "4d", 0, 0.5, 0.25], ["V", "2a", 0, 0, 0], ["Sn", "2b", 0, 0, 0.5]]}}, "values": {"volume_Å3_per_atom": 15.23, "density_g_per_cm3": 10.23, "band_gap_eV": 0.0, "magnetic_order": "antiferromagnetic", "net_spin_moment_μB_per_formula_unit": 0.0, "largest_atomic_spin_moment_μB": 2.05}, "measured": ["Measured at an unlisted temperature: a = 4.062 Å and c = 7.291 Å (Suits, Solid State Communications 18, 423, 1976; COD 1522974). The relaxed volume is 1.3% larger."], "notes_on_the_results": {"notes": ["Relaxed Rh₂VSn: space group I4/mmm, 4 atoms in the primitive cell, 15.23 Å³ per atom, 10.23 g/cm³", "Neighbours: Rh has 4 V at 2.72 Å, 4 Sn at 2.72 Å and 4 Rh at 2.96 Å [cuboctahedron]. V has 8 Rh at 2.72 Å and 4 Sn at 2.96 Å [cuboctahedron]. Sn has 8 Rh at 2.72 Å and 4 V at 2.96 Å [cuboctahedron].", "Formation energy: −0.839 eV per atom, from fcc Rh (space group Fm-3m), bcc V (space group Im-3m) and grey Sn (space group Fd-3m).", "Magnetism: undecided, since PBE0 can't rank its best parallel and opposed orders. The results here are for the one that is antiferromagnetic, with no net moment. Spins are opposed in all of the V–V pairs at 4.19 Å and in half at 4.56 Å. The spins form (111) layers 1.4 Å apart, two up and two down. The moments within atomic spheres, whose radii are about 0.4 of each atom's shortest bond and so grow with it, are V ±2.05 μB. r²SCAN searched the magnetic orders from nine collinear starts, and its best with opposed spins was then relaxed in PBE0, as were parallel spins. In PBE0 it lies 33 meV per V below them, give or take 80 on these k-meshes, which is too little to rank them. The order that can't be ranked against this one has a net moment. In r²SCAN itself, the best order with opposed spins lies 7.0 meV per V below parallel spins.", "r²SCAN had relaxed the crystal to 15.23 Å³ per atom.", "Band gap (PBE0): none, so it is a metal."]}, "run_times": {"this_calculation": ["r²SCAN single point, 13 runs: from 6 s (4 atoms, 147 k-points, spin-polarised) to 21 s (16 atoms, 144 k-points, spin-polarised, light settings) on 4 vCPUs, summing to 2.6 min.", "r²SCAN single point, 6 runs (spin-polarised): from 7 s (16 atoms, 144 k-points, light settings) to 50 s (8 atoms, 1,728 k-points) on 16 vCPUs, summing to 2.5 min.", "r²SCAN relaxation (4 atoms, 600 k-points, spin-polarised, 5 steps): 12 s on 4 vCPUs (AMD EPYC).", "r²SCAN relaxation, 4 runs (spin-polarised): from 16 s (4 atoms, 3,456 k-points, 5 steps) to 57 s (8 atoms, 1,728 k-points, 4 steps) on 16 vCPUs, summing to 2.4 min.", "PBE0 single point, 2 runs (16 atoms, 128 k-points, spin-polarised): 8.9 to 9.1 min each on 32 vCPUs.", "PBE0 single point, 2 runs (4 atoms, 8×8×8 k-mesh, spin-polarised): 3.3 to 4.7 min each on 16 vCPUs (Intel Xeon).", "PBE0 relaxation (16 atoms, 128 k-points, spin-polarised, 5 steps): 21 min on 32 vCPUs (AMD EPYC).", "PBE0 relaxation (4 atoms, 8×8×8 k-mesh, spin-polarised, 4 steps): 4.4 min on 16 vCPUs (AMD EPYC).", "Together these used 25 vCPU-hours."]}}